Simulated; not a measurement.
{"formula": "C15H17AgN2O2S", "space_group": "P-1", "property": "band gap", "method": {"name": "HSE06, without phonons or spin–orbit coupling, but for the values that name the coupling", "program": "dft", "known_error": "In our tests on 80 compounds of Cu or Ag, HSE06 missed the measured gap by 0.35 eV on average, and was usually too narrow."}, "notes": ["HSE06's band edges were sought on its k-mesh, at points where the ground state's bands lie at or near their edges, and where its own levels pointed to a narrower gap. So a place that symmetry doesn't fix is usually taken from those bands, and is only rough.", "Coordinates of k are in the reciprocal axes of the conventional cell."], "values": {"band_gap_eV": 4.0, "gap_type": "indirect", "valence_top_at": "Γ", "conduction_bottom_at": "zone-boundary point k = (0.5, 0, −0.5)", "least_direct_gap_eV": 4.11, "least_direct_gap_at": "near k = (0.21, 0.13, 0.06)", "band_gap_with_spin_orbit_eV": 3.99}, "structure": {"cell": {"a": 7.856, "b": 8.093, "c": 12.259, "alpha": 96.24, "beta": 95.49, "gamma": 108.18}, "sites": [["Ag", "1a", 0, 0, 0], ["Ag", "1d", 0.5, 0, 0], ["C", "2i", 0.0127, 0.5767, 0.1649], ["C", "2i", 0.0387, 0.2002, 0.4218], ["C", "2i", 0.1272, 0.7358, 0.874], ["C", "2i", 0.135, 0.5709, 0.8299], ["C", "2i", 0.159, 0.3934, 0.0765], ["C", "2i", 0.1623, 0.5596, 0.1191], ["C", "2i", 0.1551, 0.809, 0.5775], ["C", "2i", 0.1921, 0.7107, 0.4872], ["C", "2i", 0.2965, 0.5512, 0.7814], ["C", "2i", 0.3001, 0.9067, 0.6601], ["C", "2i", 0.3586, -0.002, 0.2664], ["C", "2i", 0.3651, 0.7072, 0.4758], ["C", "2i", 0.4029, 0.5996, 0.3799], ["C", "2i", 0.4948, 0.1922, 0.4423], ["C", "2i", 0.4777, 0.9058, 0.6505], ["O", "2i", 0.0854, 0.0375, 0.7669], ["O", "2i", 0.4132, 0.1766, 0.8213], ["N", "2i", 0.0172, 0.25, 0.079], ["N", "2i", 0.2716, 0.8913, 0.8774], ["H", "2i", 0.0076, 0.7058, 0.1961], ["H", "2i", 0.0548, 0.0717, 0.4251], ["H", "2i", 0.0912, 0.2441, 0.347], ["H", "2i", 0.1216, 0.2916, 0.4934], ["H", "2i", 0.08, 0.6333, 0.4244], ["H", "2i", 0.2696, 0.3719, 0.0369], ["H", "2i", 0.2796, 0.6719, 0.1154], ["H", "2i", 0.2442, 0.0387, 0.2862], ["H", "2i", 0.2839, 0.5608, 0.6928], ["H", "2i", 0.3219, 0.8566, 0.2661], ["H", "2i", 0.2787, 0.5173, 0.328], ["H", "2i", 0.3101, 0.4234, 0.7912], ["H", "2i", 0.3585, 0.1915, 0.4502], ["H", "2i", 0.3806, 0.0214, 0.1817], ["H", "2i", 0.4202, 0.6552, 0.8199], ["H", "2i", 0.4869, 0.6833, 0.328], ["H", "2i", 0.5234, 0.4858, 0.5918], ["S", "2i", 0.2619, 0.0163, 0.7854]], "relaxed_in": "r²SCAN+rVV10", "starting_structure": "a measured one from the Crystallography Open Database"}, "ground_state": {"method": "r²SCAN+rVV10", "program": "dft", "energy_above_hull_meV_per_atom": 203, "band_gap_eV": 3.0, "magnetic_order": "none"}, "notes_on_the_results": {"notes": ["The gap with spin–orbit coupling is HSE06's, less the 0.01 eV that the coupling takes from the gap in r²SCAN on this structure.", "The remaining notes are on the crystal's structure and ground state.", "Its volume ends 7% smaller than in the measured structure from which it began. The calculation leaves out thermal and zero-point expansion."]}, "run_times": {"this_property": ["HSE06 single point with band energies (76 atoms, 12 k-points, bands at 7 k-points): 42 s on 32 vCPUs (AMD EPYC).", "r²SCAN single point, 2 runs (76 atoms): 11 s (18 k-points) and 29 s (64 k-points) on 16 vCPUs (AMD EPYC).", "r²SCAN single point with band energies, 2 runs (76 atoms, 18 k-points): 28 s (bands at 38 k-points) and 34 s (bands at 64 k-points) on 16 vCPUs (AMD EPYC).", "r²SCAN+SOC single point with band energies (76 atoms, 18 k-points, with a search for the band edges over many further k-points): 48 s on 16 vCPUs (AMD EPYC).", "Together these used 62 vCPU-minutes.", "Of these, the runs added for a study of the band edges with spin–orbit coupling (methods run: r²SCAN, r²SCAN+SOC) used 40 vCPU-minutes.", "A calculation may also rest on runs that weren't added for it."]}}